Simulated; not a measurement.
{"formula": "Fe5CuAl6", "space_group": "Cmmm", "property": "magnetic moments under pressure", "method": {"name": "r²SCAN, from cells of slightly less and more volume with the shape and atoms relaxed, at 0 K", "program": "dft", "known_error": "In our tests of r²SCAN on three strongly magnetic metals, the net moment's fall with pressure was within 12% of the measured one in two of them, but three times too small in YFe₂, and in 29 crystals whose d ln m/d ln V was 1 or more, another meta-GGA found no magnetic order in half, and typically differed by a factor of two in the rest."}, "notes": ["The remaining notes are on the crystal's structure and ground state.", "r²SCAN puts the magnetic metals Cr, Fe and Co too low in energy beside many of their compounds, so one that has been made can seem unstable, most of all where that element is among its competing phases.", "r²SCAN can give a metal moments that are too large, or that the real one lacks, and can choose the wrong order."], "caution": "The crystal's structure or ground state is in some doubt; see the notes after the results.", "structure": {"cell": {"a": 3.724, "b": 11.256, "c": 7.302}, "sites": [["Fe", "2a", 0, 0, 0], ["Fe", "4i", 0, 0.3331, 0], ["Fe", "4j", 0, 0.3349, 0.5], ["Cu", "2d", 0, 0, 0.5], ["Al", "4l", 0, 0.5, 0.2514], ["Al", "8n", 0, 0.1667, 0.2548]], "relaxed_in": "r²SCAN", "starting_structure": "a calculated one from the Alexandria database"}, "values": {"log_moment_slope_with_log_volume": 1.13, "hydrostatic_bulk_modulus_GPa": 136}, "ground_state": {"method": "r²SCAN", "program": "dft", "energy_above_hull_meV_per_atom": 21, "magnetic_order": "ferrimagnetic"}, "notes_on_the_results": {"notes": ["With 2% less and more volume (steps of 0.02 in ln V), and the shape and atoms relaxed, in the same magnetic order, the pressure changes by +2.83 and −2.59 GPa, which is a bulk modulus of 136 GPa. Each 1% of volume changes a by 0.29%, b by 0.30% and c by 0.41%.", "The integral of the spin density's size, which is 1.12 μB per atom, changes by −2.29% when squeezed and by +2.22% when stretched, so d ln m/d ln V is 1.13. The net moment changes by −0.001 and +0.002 μB per formula unit.", "The remaining notes are on the crystal's structure and ground state.", "The crystal's relaxation moved far from the starting structure."]}, "run_times": {"this_property": ["r²SCAN relaxation in a fixed cell, 8 runs (12 atoms, 600 k-points, spin-polarised): from 14 s (3 steps) to 66 s (4 steps) on 16 vCPUs, summing to 3.6 min."]}}